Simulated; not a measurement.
{"formula": "TbPdGe2", "space_group": "Immm", "property": "Bader charges", "method": {"name": "r²SCAN, with Bader's analysis of the density", "program": "our DFT code", "known_error": "In our tests on ten compounds of lanthanides with 4f in the core, our DFT code's charge on the lanthanide was 0.03 to 0.08 e higher than VASP's, and no other element's differed by more."}, "notes": ["Sites are numbered by element in the order of the structure's list, and are given only where an element's atoms differ by 0.05 e or more.", "A Bader charge is not an oxidation state: in a salt it's usually smaller, and in an alloy it also counts how the atoms share the space.", "Our own script averages the atoms' charges, and gives any maximum of the density on a bond between two like atoms of a non-metal or metalloid to those atoms.", "Electrons between the atoms, as in an electride, count as an atom's unless the density has a maximum there.", "The remaining notes are on the crystal's structure and ground state.", "Tb is calculated as trivalent, with its 4f electrons held in the core, so their moment and levels are left out. Its PAW file is pslibrary's, regenerated with an added f projector that was set by agreement with VASP."], "caution": "The crystal's structure or ground state is in some doubt; see the notes after the results.", "structure": {"cell": {"a": 4.31, "b": 8.721, "c": 16.424}, "sites": [["Tb", "4g", 0, 0.2422, 0], ["Tb", "4i", 0, 0, 0.2012], ["Pd", "8l", 0, 0.2488, 0.352], ["Ge", "4i", 0, 0, 0.4263], ["Ge", "4j", 0.5, 0, 0.0737], ["Ge", "8l", 0, 0.3501, 0.1985]], "relaxed_in": "r²SCAN", "starting_structure": "a calculated one from the Materials Project"}, "values": {"mean_charges_e": {"Tb": 1.61, "Pd": -0.9, "Ge": -0.36}, "charges_of_unlike_sites_e": {"Tb1": 1.67, "Tb2": 1.56, "Ge1": -0.29, "Ge2": -0.8, "Ge3": -0.16}, "mean_basin_volumes_Å3": {"Tb": 17.5, "Pd": 19.9, "Ge": 19.9}}, "ground_state": {"method": "r²SCAN", "program": "our DFT code", "energy_above_hull_meV_per_atom": 3, "magnetic_order_without_4f_moments": "none"}, "notes_on_the_results": {"notes": ["The remaining notes are on the crystal's structure and ground state.", "Learned potentials relaxed some other structures of this formula and put them higher, and DFT didn't calculate them, so one may still be lower."]}, "run_times": {"this_property": ["Our DFT code, r²SCAN single point with Bader charges (16 atoms, 288 k-points): 24 s on 16 vCPUs (AMD EPYC)."]}}